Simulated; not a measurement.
{"formula": "ZnBe2Se3", "space_group": "Cc", "property": "point defect", "of": {"defect": "Zn on Be's site", "site": ["Be", "4a", 0.002, 0.2543, 0.502]}, "method": {"name": "DD-RSH-CAM supercell at one k-point, with the atoms held where r²SCAN left them after a search in PBEsol, and corrected for its size", "program": "VASP 6.6.1, with our DFT code for the band gap and the permittivities, and pydefect 0.10.1 for the correction", "known_error": "This sort of defect wasn't checked systematically, but donors' levels deeper than 0.1 eV were 0.4 eV from measured ones on average, and anion vacancies' 0.2 eV."}, "notes": ["An electron that might trap itself beside it wasn't sought. Only the nearest neighbours are listed, so longer bonds may be left out.", "The remaining notes are on the crystal's structure and ground state.", "The gap in r²SCAN is typically 20 to 30% too narrow, by our tests."], "caution": "Some of these results are doubtful; see the notes after them.", "values": {"host_band_gap_eV": 3.98, "stable_charges": [0], "transition_levels": []}, "structure": {"cell": {"a": 6.517, "b": 11.322, "c": 6.505, "beta": 109.1}, "sites": [["Zn", "4a", 0, 0.0863, 0], ["Be", "4a", -0.0002, 0.4167, 0.0014], ["Be", "4a", 0.002, 0.2543, 0.502], ["Se", "4a", 0.1047, 0.4183, 0.3682], ["Se", "4a", 0.1349, 0.2621, 0.8701], ["Se", "4a", 0.1394, 0.0951, 0.3934]], "relaxed_in": "r²SCAN", "starting_structure": "a calculated one from the Alexandria database"}, "ground_state": {"method": "r²SCAN", "program": "our DFT code", "energy_above_hull_meV_per_atom": 14, "magnetic_order": "none"}, "notes_on_the_results": {"notes": ["Charges from +2 to −2 were calculated, in a supercell of 48 atoms whose images lie 9.9 Å apart. There, at one mean-value k-point, away from Γ, VASP relaxed 18 defect structures with PBEsol, and then, with r²SCAN, the best at each charge that the defect held. A relaxation stops, often at its first step in the second functional, once it is predicted to gain under 4 meV more in the first or 8 meV in the second, and that gain is counted. One that runs out of steps may have up to 50 meV left. The size correction (after Kumagai and Oba) uses a static permittivity of 8.2 to 8.3 by axis. Of two sites it is on the one that is lowest at a charge of 0, by 0.04 eV in PBEsol. Its other charges were started only there, and on another site its levels may differ.", "VASP then ran DD-RSH-CAM on two of the defect's structures and on the perfect cell, with the atoms held. Those are the states that were stable in r²SCAN or might become so, and the hybrid hasn't tested any other charge. The valence-band top is the perfect cell's highest level, moved by r²SCAN's step from its k-point to the true top, and the gap of 4.0 eV is DD-RSH-CAM's by our DFT code. DD-RSH-CAM's share of exact exchange falls from 100% at short range to 17% at long range, which is the inverse of the crystal's electronic permittivity, and is half way between at 0.4 Å.", "The defect is neutral at every Fermi level, with no level found in the gap. No positive state was found to be stable in the gap. No negative state was found to be stable in the gap (though the crossing (0/−2) lies only 0.35 eV inside the conduction band).", "Counting from the valence-band top, the study from r²SCAN's energies, in HSE06's gap of 3.5 eV, has no level in the gap.", "At a charge of 0, it has 4 Se at 2.39 to 2.43 Å, where Be had 4 Se at 2.23 to 2.27 Å.", "At a charge of −2 at least one starting structure didn't settle, or rearranged the whole cell, and is left out."]}, "run_times": {"this_property": ["Our DFT code, r²SCAN DFPT permittivity and Born charges with their ground state (12 atoms, 36 k-points, further k-points of its own for the field's response): 7.1 min on 4 vCPUs (AMD EPYC 7R43).", "Our DFT code, RPA@r²SCAN dielectric matrix at one q-point with its ground state (12 atoms, 3 k-points, 946 empty bands, 150 eV screening cutoff): 17 s on 16 vCPUs (AMD EPYC).", "Our DFT code, DD-RSH-CAM single point (12 atoms, 3×3×3 k-mesh): 67 s on 16 vCPUs (Intel Xeon).", "Our DFT code, DD-RSH-CAM's screened stand-in single point with band energies (12 atoms, 3×3×3 k-mesh, bands at 3 k-points): 43 s on 16 vCPUs (AMD EPYC).", "Our DFT code, r²SCAN single point (12 atoms, 36 k-points): 9 s on 4 vCPUs (Intel Xeon 6975P-C).", "Our DFT code, HSE06 single point with band energies (12 atoms, 3×3×3 k-mesh, bands at 3 k-points): 64 s on 16 vCPUs (Intel Xeon Platinum 8488C).", "Our DFT code, r²SCAN single point with band energies (12 atoms, 100 k-points, bands at 4 k-points): 15 s on 4 vCPUs (AMD EPYC 9R14).", "Our DFT code, r²SCAN DFPT Γ-point phonons, permittivity and Born charges with their ground state (12 atoms, 36 k-points, further k-points of its own for the field's response): 31 s on 16 vCPUs (AMD EPYC).", "pydefect, finite-size charge corrections, 15 runs: 2 to 4 s each on 4 vCPUs, summing to 34 s.", "Its runs, timed or not, include those on the perfect crystal, and the semilocal search for the defect's structures."]}}